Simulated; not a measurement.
{"formula": "La2OsO5", "space_group": "I4/m", "property": "orbital make-up of the electronic states", "method": {"name": "r²SCAN, with Löwdin's projections of the states", "program": "our DFT code", "known_error": "In our tests on 61 crystals, our DFT code and VASP agreed within 0.05 eV on a centre and 1 point on a share nine times in ten, but another choice of orbitals often changes a share by 10 to 60% of itself, and typically moves a centre by 0.1 eV, or by 0.3 for an early metal's d and 0.7 for a metal's p."}, "notes": ["Our DFT code projects the states on free atoms' orbitals, made orthogonal by Löwdin's method, and our own script averages over energy, so counts and shares are approximate.", "A shell's centre is the mean energy of the middle 80% of its filled states, over all its element's atoms, and its marks are the means around their 10% and 90% points. Its count includes its share of the bonds, so a formally empty shell has one too.", "What a shell has below the lowest energy that is counted, as in the 2s bands of N, O and F, is left out, so its count can be short.", "Energies are from the valence-band top, and states are counted down to −12 eV. A shell may have gaps between its marks, so its centre is a mean and needn't be a level. Weight in a distant band can pull a mark far out, and the centre too.", "The shares of the highest filled and the lowest empty state are means over any states that are degenerate with them. Those within 0.3 eV can differ, since a flatter band nearby can outweigh that state.", "The rest of the states lies in shells that aren't named, such as most elements' outer s, or in no orbital, as between the atoms. Most metals' empty p shells aren't projected on, so their neighbours' counts and shares take in part of that weight.", "The d shell of La is wide enough to take in part of the neighbours' states, so its weight in the filled states can be too high.", "The f shell of La is empty in the free atom, so its count is mixed in from other states, and its weight in the filled states depends much on the projection.", "r²SCAN puts the empty f levels of La too low, so their share of the lowest empty states can be too high.", "These states are calculated without spin–orbit coupling, which would split Os 5d.", "The remaining notes are on the crystal's structure and ground state.", "The magnetic orders were compared without spin–orbit coupling, which is strong on Os, and can change which is lowest.", "r²SCAN can choose the wrong magnetic order, or give one to a crystal that really has none."], "caution": "The crystal's structure or ground state is in some doubt; see the notes after the results.", "structure": {"cell": {"a": 8.96, "c": 6.028}, "sites": [["La", "8h", 0.1055, 0.3182, 0], ["Os", "4e", 0, 0, 0.318], ["O", "4d", 0, 0.5, 0.25], ["O", "16i", 0.0942, 0.8137, 0.2413]], "relaxed_in": "r²SCAN", "starting_structure": "a calculated one from the Open Quantum Materials Database"}, "values": {"filled_shells": {"La 5d": {"electrons_per_atom": 1.1, "centre_eV": -3.66, "lower_mark_eV": -5.9, "upper_mark_eV": -2.0}, "La 4f": {"electrons_per_atom": 0.2, "centre_eV": -2.57, "lower_mark_eV": -4.6, "upper_mark_eV": -1.4}, "Os 5d": {"electrons_per_atom": 5.6, "centre_eV": -5.08, "lower_mark_eV": -6.4, "upper_mark_eV": -0.6}, "O 2p": {"electrons_per_atom": 4.8, "centre_eV": -3.31, "lower_mark_eV": -5.9, "upper_mark_eV": -1.6}}, "shares_within_0.3_eV_of_the_valence_band_top_percent": {"Os 5d": 49, "O 2p": 42, "La 5d": 5, "La 4f": 1, "the rest": 3}, "shares_within_0.3_eV_of_the_conduction_band_bottom_percent": {"Os 5d": 52, "O 2p": 24, "La 5d": 8, "La 4f": 4, "the rest": 12}, "shares_of_the_highest_filled_state_percent": {"Os 5d": 47, "O 2p": 45, "La 5d": 2, "La 4f": 2, "the rest": 3}, "shares_of_the_lowest_empty_state_percent": {"Os 5d": 51, "O 2p": 23, "La 5d": 10, "La 4f": 4, "the rest": 12}}, "ground_state": {"method": "r²SCAN", "program": "our DFT code", "energy_above_hull_meV_per_atom": 0, "magnetic_order": "antiferromagnetic"}, "notes_on_the_results": {"notes": ["The remaining notes are on the crystal's structure and ground state.", "Without a U, the gap in r²SCAN of a compound with moments on an open d shell can be several times too narrow."]}, "run_times": {"this_property": ["Our DFT code, r²SCAN single point with density of states (16 atoms, 6×6×6 k-mesh, 11×11×11 k-mesh for the density of states, spin-polarised): 2.6 min on 16 vCPUs (Intel Xeon)."]}}